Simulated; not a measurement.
{"subject": "A step of wet etching: the Si–Si bond of Si(SiH₃)(PH₂)(OH)–SiH₃, attacked in water by H₂O₂, as an oxidant, with 3 further water molecules", "context": "The cluster is a free molecule that stands for one site of silicon with phosphorus, with no lattice to hold it. The etchant is met in peroxide baths. Clusters and etchants are crossed systematically, so this needn't be a workable etch, and one step's rate isn't a film's etch rate.", "cluster_smiles": "O[Si:1]([SiH3])(P)[SiH3:2]", "etchant_smiles": "[OH:3][OH:4]", "numbered_atoms": "1 is the centre, 2 leaves it, and 3 or an atom like it attacks, and parts from 4. Protons on N, O, S and halogens are free to move, so the names are of the starting forms.", "total_charge": 0, "method": {"search": "A learned potential (OrbMol-v2), with a correction for the solvent that we fitted to DFT, searched at random for the complexes, intermediates and saddles, with protons passing directly or by way of the other molecules. It kept only paths on which the named etchant breaks the named bond, though a water may bind the centre too, and which leave the cluster's other bonds whole. So an attack by another of the molecules, on another bond or on a capping group may be faster. Most of that search ran on a quicker network that we taught to copy the potential, which then refined the lowest. All structures are closed shells, so no path by way of radicals, or of the solid's own electrons and holes, was searched.", "structures_and_vibrations": "B3LYP-D4 in PySCF, in a C-PCM continuum of water with SMD's radii (but at least 2 Å for metals), then converged the lowest candidates, followed each saddle downhill to both its ends by relaxations in short steps, and gave the vibrations, by differences of its forces. Its basis is def2-SVP on H to F, and def2-TZVP on heavier atoms without the main groups' f functions, with diffuse functions on N, chalcogens and halogens. Every structure, vibration and energy here is from DFT or beyond. ", "energies": "Final energies are single points by PySCF, in the def2-TZVPD basis with density fitting, in SMD's continuum of water at 25 °C, with SMD18's radii for Br and I and at least 2 Å for each metal. Elements past Kr have def2's scalar-relativistic core potentials, and there is no other relativity, no spin–orbit coupling and no counterpoise correction. The second continuum is C-PCM, with 1.2 times the van der Waals radii (1.32 Å for H, and at least 2.4 Å for metals) and no surface tensions. The values in a vacuum are on the same structures. There most ions with two or more negative charges don't bind their last electrons, which only the basis holds in. CCSD(T) is a composite estimate of its basis limit in a vacuum, with ωB97M-V's solvation energy added: Hartree–Fock in quadruple zeta, MP2's correlation extrapolated from triple and quadruple zeta (both by PySCF), and Psi4's DLPNO-CCSD(T) less its local MP2 in triple zeta, with its normal cut-offs, but for a tight one on pairs and looser ones on triples. The bases are jun-cc-pV(n+d)Z for H, B to F and Al to Cl, cc-pwCVnZ for the d block, and aug-cc-pwCVnZ less its highest diffuse shell for the heavier p block, with core potentials from Cu on. The d block's outer cores and the heavier p block's d shells are correlated, and other cores are frozen. On 14 small reactions of ours, the local approximation was 0.014 eV (0.6% of their mean size) from canonical CCSD(T) on average, and at most 0.04 eV (3%), and bound every complex a little too weakly.", "charges_and_bond_orders": "Charges, Wiberg's bond orders (both in intrinsic atomic orbitals) and frontier levels are ωB97M-V's in SMD. Atoms are numbered by their lines in that point's own structure, and angles are in degrees.", "free_energies": "A free energy adds to each method's energy the zero-point and thermal terms of a rigid rotor and harmonic oscillator, with Grimme's free-rotor entropy for soft modes, at 1 mol/L. Each state is the lowest arrangement that was found for it, with no symmetry number or entropy of conformers, so values are for one bond. Changes of conformer and of hydrogen bonds, the moves of protons away from an intermediate's centre or within the reactants' and products' complexes, and a metal's uptake of water are all taken to be fast.", "barriers_and_rates": "The barrier is the largest rise in free energy along the path, from the separate reactants, their complex, or any intermediate that is reached before that rise's top. B3LYP-D4, with estimated thermal terms, judges which minima off the path are so reached. But where such a minimum seemed deep enough to raise the barrier, and its way in lay within about 30 kJ/mol of that top, ωB97M-V at 25 °C settles it for all methods. Every method's barrier is along the path that is lowest by ωB97M-V, which needn't be its own lowest. Rates are Eyring's, with no tunnelling or recrossing. The continuum is that of pure water at 25 °C at every temperature, which is a rough stand-in for a hot or concentrated bath, and its own entropy is counted in the energy. Bringing molecules together costs a gas's entropy here, so a barrier from the separate reactants probably grows too fast with temperature, by roughly 15 kJ/mol in 100 K, and these rates give no reliable activation energy."}, "known_errors": "These calculations missed their check against measurements, in every method. On 31 measured rates of molecules in water, ωB97M-V's barriers are 13 kJ/mol (17%) off on average, which is over a hundredfold in rate. It orders 49 of 53 clearly different pairs of molecules' rates rightly, but its differences are about as far off as the measured ones are large. Against 19 etch rates of Si, Ge and their compounds, each taken as one site's barrier, it's 27 kJ/mol (30%) off, and orders only 16 of 21 clear pairs rightly, so it doesn't predict selectivities. Its 22 activation energies are 30 kJ/mol (51%) too low on average. No molecule tested an oxidation, fluoride's attack on Si, or any bond of Si or Ge but Si–O, and nothing tested HfO₂, ZrO₂, a low-k film or any III–V compound but AlN. For Si–Si and Si–H bonds, ωB97M-V's barriers are 4 kJ/mol (5%) off on average against five etch rates of silicon, in baths with no oxidant. In our oxidations by peroxides, ωB97M-V is on average 14 kJ/mol (about 12% of the barrier) above CCSD(T) at 100 highest saddles whose O–O is over 1.7 Å, by up to 49, but on average level with it at 292 shorter ones. So a barrier with a long O–O is probably too high, and its choice between two mechanisms with unlike O–O lengths is unreliable. The products' complex is the lowest oxidised form that was found, which may lie further steps beyond the last saddle. In our own tests, three new searches in place of the one, with an earlier and less thorough way of following them up, moved 102 barriers by 4 kJ/mol (6%) on average, 13 of them by over 10, and by at most 26. Converging and vibrating the structures again in a triple-zeta basis on every atom moved 21 smaller cases' barriers by 1.2 kJ/mol (1.4%) on average, and by at most 4. The forces leave out the grid's response. Adding it, on a finer grid, moved 34 structures' free energies by 0.3 kJ/mol on average (0.4% of a typical barrier), and by at most 3.", "separate_reactants": {"about": "The zero of every level is the cluster alone at 1 mol/L, and the etchant together with its waters at 1 mol/L, each in the continuum.", "cluster": {"centre": "Si2", "centre's_charge": 0.65, "centre's_neighbours": [{"atoms": "Si2–Si4", "group": "SiH₃, which leaves", "length_ang": 2.347, "bond_order": 0.97, "charge": 0.38}, {"atoms": "Si2–O1", "group": "OH", "length_ang": 1.676, "bond_order": 0.74, "charge": -0.9, "hydrogen_bonds_accepted": 0, "angle_from_the_leaving_atom": 105}, {"atoms": "Si2–Si3", "group": "SiH₃", "length_ang": 2.354, "bond_order": 0.95, "charge": 0.35, "angle_from_the_leaving_atom": 111}, {"atoms": "Si2–P5", "group": "PH₂", "length_ang": 2.27, "bond_order": 0.98, "charge": -0.15, "angle_from_the_leaving_atom": 108}], "highest_filled_eV": -9.195, "lowest_empty_eV": 0.845}, "etchant_with_its_waters": {"molecules": "H₂O₂ + 3 H₂O", "highest_filled_eV": -10.452}}, "mechanism": "oxidation in several steps", "lowest_path_found": [{"point": "the reactants' complex", "molecules": "Si₃H₉PO + H₂O₂ + 3 H₂O", "free_energy_at_25_C_kJ_per_mol": {"ωB97M-V": 26.9, "PBE0-D3(BJ)": 20.6, "r²SCAN-D4": 19.8, "LC-ωPBE-D3(BJ)": 27.5, "ωB97M-V in C-PCM": 26.2}, "energy_without_thermal_terms_by_ωB97M-V_kJ_per_mol": -33.4, "centre": "Si2", "centre's_charge": 0.65, "centre's_neighbours": [{"atoms": "Si2–Si5", "group": "SiH₃, which leaves", "length_ang": 2.345, "bond_order": 0.96, "charge": 0.38}, {"atoms": "Si2–O1", "group": "OH", "length_ang": 1.67, "bond_order": 0.75, "charge": -0.89, "hydrogen_bonds_accepted": 1, "angle_from_the_leaving_atom": 107}, {"atoms": "Si2–Si3", "group": "SiH₃", "length_ang": 2.354, "bond_order": 0.96, "charge": 0.36, "angle_from_the_leaving_atom": 113}, {"atoms": "Si2–P4", "group": "PH₂", "length_ang": 2.282, "bond_order": 0.94, "charge": -0.15, "angle_from_the_leaving_atom": 110}]}, {"point": "saddle 1", "what": "Between the two ends of its descents, Si2–O7 forms, H21 moves from O7 to O8 and H22 moves from O8 to O1.", "unstable_mode_per_cm": "191i", "that_mode_mostly_changes": ["O7–H21", "O1–H22"], "free_energy_at_25_C_kJ_per_mol": {"ωB97M-V": 110.3, "PBE0-D3(BJ)": 110.5, "r²SCAN-D4": 96.9, "LC-ωPBE-D3(BJ)": 114.0, "ωB97M-V in C-PCM": 118.0}, "energy_without_thermal_terms_by_ωB97M-V_kJ_per_mol": 58.6, "centre": "Si2", "centre's_charge": 0.77, "centre's_neighbours": [{"atoms": "Si2–Si5", "group": "SiH₃, which leaves", "length_ang": 2.367, "bond_order": 0.91, "charge": 0.32}, {"atoms": "Si2–O1", "group": "OH", "length_ang": 1.72, "bond_order": 0.65, "charge": -0.83, "hydrogen_bonds_accepted": 1, "angle_from_the_leaving_atom": 119}, {"atoms": "Si2–Si3", "group": "SiH₃", "length_ang": 2.352, "bond_order": 0.93, "charge": 0.34, "angle_from_the_leaving_atom": 120}, {"atoms": "Si2–P4", "group": "PH₂", "length_ang": 2.416, "bond_order": 0.73, "charge": -0.31, "angle_from_the_leaving_atom": 91}, {"atoms": "Si2–O7", "group": "O(O)", "length_ang": 1.983, "bond_order": 0.35, "charge": -0.51, "hydrogen_bonds_accepted": 2, "angle_from_the_leaving_atom": 85}], "other_changing_bonds": [{"atoms": "O1–H22", "length_ang": 1.413, "bond_order": 0.26}, {"atoms": "O7–H21", "length_ang": 1.573, "bond_order": 0.17}, {"atoms": "O8–H21", "length_ang": 1.032, "bond_order": 0.65}, {"atoms": "O8–H22", "length_ang": 1.077, "bond_order": 0.57}]}, {"point": "intermediate 1", "what": "an adduct", "molecules": "Si₃H₁₁PO₃ + 3 H₂O", "free_energy_at_25_C_kJ_per_mol": {"ωB97M-V": 78.4, "PBE0-D3(BJ)": 76.8, "r²SCAN-D4": 61.0, "LC-ωPBE-D3(BJ)": 89.1, "ωB97M-V in C-PCM": 77.2}, "energy_without_thermal_terms_by_ωB97M-V_kJ_per_mol": 23.9, "centre": "Si2", "centre's_charge": 0.78, "centre's_neighbours": [{"atoms": "Si2–Si5", "group": "SiH₃, which leaves", "length_ang": 2.434, "bond_order": 0.79, "charge": 0.27}, {"atoms": "Si2–O1", "group": "OH₂", "length_ang": 1.955, "bond_order": 0.35, "charge": -0.73, "hydrogen_bonds_accepted": 0, "angle_from_the_leaving_atom": 170}, {"atoms": "Si2–Si3", "group": "SiH₃", "length_ang": 2.355, "bond_order": 0.92, "charge": 0.32, "angle_from_the_leaving_atom": 97}, {"atoms": "Si2–P4", "group": "PH₂", "length_ang": 2.289, "bond_order": 0.91, "charge": -0.18, "angle_from_the_leaving_atom": 97}, {"atoms": "Si2–O7", "group": "O(O)", "length_ang": 1.729, "bond_order": 0.65, "charge": -0.55, "hydrogen_bonds_accepted": 0, "angle_from_the_leaving_atom": 79}]}, {"point": "saddle 2", "what": "Between the two ends of its descents, Si5–O7 forms, Si2–Si5 breaks, O6–O7 breaks, H11 moves from O1 to O10 and H26 moves from O10 to O6.", "unstable_mode_per_cm": "172i", "that_mode_mostly_changes": ["O6–O7", "Si5–O7"], "free_energy_at_25_C_kJ_per_mol": {"ωB97M-V": 91.8, "PBE0-D3(BJ)": 84.3, "r²SCAN-D4": 59.5, "LC-ωPBE-D3(BJ)": 107.6, "ωB97M-V in C-PCM": 90.6}, "energy_without_thermal_terms_by_ωB97M-V_kJ_per_mol": 31.6, "centre": "Si2", "centre's_charge": 0.8, "centre's_neighbours": [{"atoms": "Si2–Si5", "group": "SiH₃, which leaves", "length_ang": 2.452, "bond_order": 0.74, "charge": 0.29}, {"atoms": "Si2–O1", "group": "OH₂", "length_ang": 1.918, "bond_order": 0.38, "charge": -0.72, "hydrogen_bonds_accepted": 0, "angle_from_the_leaving_atom": 168}, {"atoms": "Si2–Si3", "group": "SiH₃", "length_ang": 2.355, "bond_order": 0.92, "charge": 0.32, "angle_from_the_leaving_atom": 96}, {"atoms": "Si2–P4", "group": "PH₂", "length_ang": 2.286, "bond_order": 0.91, "charge": -0.18, "angle_from_the_leaving_atom": 96}, {"atoms": "Si2–O7", "group": "O(O)", "length_ang": 1.722, "bond_order": 0.66, "charge": -0.55, "hydrogen_bonds_accepted": 0, "angle_from_the_leaving_atom": 74}], "other_changing_bonds": [{"atoms": "Si5–O7", "length_ang": 2.59, "bond_order": 0.11}, {"atoms": "O6–O7", "length_ang": 1.562, "bond_order": 0.86}]}, {"point": "the products' complex", "molecules": "Si₃H₉PO₂ + 4 H₂O", "free_energy_at_25_C_kJ_per_mol": {"ωB97M-V": -509.4, "PBE0-D3(BJ)": -487.1, "r²SCAN-D4": -502.0, "LC-ωPBE-D3(BJ)": -499.9, "ωB97M-V in C-PCM": -511.5}, "energy_without_thermal_terms_by_ωB97M-V_kJ_per_mol": -569.1, "centre": "Si2", "centre's_charge": 1.18, "centre's_neighbours": [{"atoms": "Si2–Si5", "group": "SiH₃(O), which leaves", "length_ang": 3.167, "bond_order": 0, "charge": 1.02}, {"atoms": "Si2–O1", "group": "OH", "length_ang": 1.653, "bond_order": 0.77, "charge": -0.89, "hydrogen_bonds_accepted": 1}, {"atoms": "Si2–Si3", "group": "SiH₃", "length_ang": 2.346, "bond_order": 0.92, "charge": 0.33}, {"atoms": "Si2–P4", "group": "PH₂", "length_ang": 2.259, "bond_order": 0.93, "charge": -0.17}, {"atoms": "Si2–O7", "group": "O(Si)", "length_ang": 1.649, "bond_order": 0.71, "charge": -1.01, "hydrogen_bonds_accepted": 0}], "imaginary_modes_counted_as_real_per_cm": ["34i"]}], "barrier": {"at_25_C_kJ_per_mol": {"ωB97M-V": 110.3, "PBE0-D3(BJ)": 110.5, "r²SCAN-D4": 96.9, "LC-ωPBE-D3(BJ)": 114.0, "ωB97M-V in C-PCM": 118.0}, "range_over_the_methods_kJ_per_mol": 21.1, "that_range_as_percent_of_ωB97M-V's_barrier": 19, "by_ωB97M-V_it_runs": "from the separate reactants to saddle 1", "its_parts_by_ωB97M-V_kJ_per_mol": {"energy_in_a_vacuum": 39.7, "the_continuum": 18.9, "zero_point_energy": -1.2, "thermal_enthalpy": -0.1, "minus_T_times_entropy": 52.9}, "the_same_rise_by_the_structures'_B3LYP-D4_kJ_per_mol": 118.8}, "rates": [{"celsius": 25, "barrier_by_ωB97M-V_kJ_per_mol": 110.3, "log10_of_the_rate_per_second_with_1_mol_per_L_of_etchant": {"ωB97M-V": -6.5, "PBE0-D3(BJ)": -6.6, "r²SCAN-D4": -4.2, "LC-ωPBE-D3(BJ)": -7.2, "ωB97M-V in C-PCM": -7.9}, "log10_of_the_dilute_rate_constant_from_the_separate_reactants_by_ωB97M-V_L_per_mol_s": -6.5}, {"celsius": 80, "barrier_by_ωB97M-V_kJ_per_mol": 120.7, "log10_of_the_rate_per_second_with_1_mol_per_L_of_etchant": {"ωB97M-V": -5.0, "PBE0-D3(BJ)": -5.0, "r²SCAN-D4": -3.0, "LC-ωPBE-D3(BJ)": -5.5, "ωB97M-V in C-PCM": -6.1}}], "another_path": {"mechanism": "oxidation in several steps", "points": ["the reactants' complex", {"point": "saddle 3", "what": "Between the two ends of its descents, Si2–O6 forms and H24 moves from O6 to O9.", "unstable_mode_per_cm": "400i", "that_mode_mostly_changes": ["O6–H24", "O9–H24"], "free_energy_at_25_C_kJ_per_mol": {"ωB97M-V": 71.6, "PBE0-D3(BJ)": 67.7, "r²SCAN-D4": 57.2, "LC-ωPBE-D3(BJ)": 73.7, "ωB97M-V in C-PCM": 74.2}, "energy_without_thermal_terms_by_ωB97M-V_kJ_per_mol": 16.9, "note": "By ωB97M-V, with the thermal terms, it lies under a neighbouring minimum, and so is no barrier from that side.", "centre": "Si2", "centre's_charge": 0.75, "centre's_neighbours": [{"atoms": "Si2–Si5", "group": "SiH₃, which leaves", "length_ang": 2.354, "bond_order": 0.93, "charge": 0.34}, {"atoms": "Si2–O1", "group": "OH", "length_ang": 1.716, "bond_order": 0.66, "charge": -0.85, "hydrogen_bonds_accepted": 1, "angle_from_the_leaving_atom": 118}, {"atoms": "Si2–Si3", "group": "SiH₃", "length_ang": 2.354, "bond_order": 0.93, "charge": 0.34, "angle_from_the_leaving_atom": 119}, {"atoms": "Si2–P4", "group": "PH₂", "length_ang": 2.4, "bond_order": 0.75, "charge": -0.3, "angle_from_the_leaving_atom": 94}, {"atoms": "Si2–O6", "group": "O(O)", "length_ang": 2.011, "bond_order": 0.33, "charge": -0.47, "hydrogen_bonds_accepted": 1, "angle_from_the_leaving_atom": 89}], "other_changing_bonds": [{"atoms": "O6–H24", "length_ang": 1.277, "bond_order": 0.36}, {"atoms": "O9–H24", "length_ang": 1.151, "bond_order": 0.48}]}, {"point": "intermediate 2", "what": "an adduct", "molecules": "Si₃H₁₀PO₃⁻ + H₃O⁺ + 2 H₂O", "free_energy_at_25_C_kJ_per_mol": {"ωB97M-V": 83.8, "PBE0-D3(BJ)": 80.2, "r²SCAN-D4": 66.9, "LC-ωPBE-D3(BJ)": 91.6, "ωB97M-V in C-PCM": 87.9}, "energy_without_thermal_terms_by_ωB97M-V_kJ_per_mol": 16.1, "centre": "Si2", "centre's_charge": 0.83, "centre's_neighbours": [{"atoms": "Si2–Si5", "group": "SiH₃, which leaves", "length_ang": 2.359, "bond_order": 0.92, "charge": 0.32}, {"atoms": "Si2–O1", "group": "OH", "length_ang": 1.727, "bond_order": 0.64, "charge": -0.83, "hydrogen_bonds_accepted": 1, "angle_from_the_leaving_atom": 118}, {"atoms": "Si2–Si3", "group": "SiH₃", "length_ang": 2.364, "bond_order": 0.9, "charge": 0.31, "angle_from_the_leaving_atom": 120}, {"atoms": "Si2–P4", "group": "PH₂", "length_ang": 2.467, "bond_order": 0.68, "charge": -0.36, "angle_from_the_leaving_atom": 90}, {"atoms": "Si2–O6", "group": "O(O)", "length_ang": 1.84, "bond_order": 0.45, "charge": -0.54, "hydrogen_bonds_accepted": 1, "angle_from_the_leaving_atom": 94}]}, {"point": "saddle 4", "what": "Between the two ends of its descents, Si5–O6 forms, Si2–Si5 breaks, O6–O7 breaks, H25 moves from O9 to O10 and H26 moves from O10 to O7.", "unstable_mode_per_cm": "436i", "that_mode_mostly_changes": ["O6–O7", "Si5–O6"], "free_energy_at_25_C_kJ_per_mol": {"ωB97M-V": 112.5, "PBE0-D3(BJ)": 99.6, "r²SCAN-D4": 66.4, "LC-ωPBE-D3(BJ)": 134.0, "ωB97M-V in C-PCM": 118.7}, "energy_without_thermal_terms_by_ωB97M-V_kJ_per_mol": 51.0, "centre": "Si2", "centre's_charge": 0.87, "centre's_neighbours": [{"atoms": "Si2–Si5", "group": "SiH₃, which leaves", "length_ang": 2.467, "bond_order": 0.7, "charge": 0.29}, {"atoms": "Si2–O1", "group": "OH", "length_ang": 1.72, "bond_order": 0.64, "charge": -0.89, "hydrogen_bonds_accepted": 1, "angle_from_the_leaving_atom": 140}, {"atoms": "Si2–Si3", "group": "SiH₃", "length_ang": 2.408, "bond_order": 0.83, "charge": 0.26, "angle_from_the_leaving_atom": 91}, {"atoms": "Si2–P4", "group": "PH₂", "length_ang": 2.278, "bond_order": 0.92, "charge": -0.19, "angle_from_the_leaving_atom": 104}, {"atoms": "Si2–O6", "group": "O(O)", "length_ang": 1.795, "bond_order": 0.51, "charge": -0.55, "hydrogen_bonds_accepted": 1, "angle_from_the_leaving_atom": 71}], "other_changing_bonds": [{"atoms": "Si5–O6", "length_ang": 2.544, "bond_order": 0.15}, {"atoms": "O6–O7", "length_ang": 1.619, "bond_order": 0.81}, {"atoms": "O9–H25", "length_ang": 1.027, "bond_order": 0.65}, {"atoms": "O10–H25", "length_ang": 1.553, "bond_order": 0.18}]}, "the products' complex"], "barrier_at_25_C_kJ_per_mol": {"ωB97M-V": 112.5, "PBE0-D3(BJ)": 99.6, "r²SCAN-D4": 66.9, "LC-ωPBE-D3(BJ)": 134.0, "ωB97M-V in C-PCM": 118.7}}, "net_reaction": {"about": "That bond's reaction with the neutral reagent, between separate molecules in the continuum with no explicit water, each at 1 mol/L but for water, which is pure. The path's own products may differ from these, as by taking up water. Against eight measured equilibria, ωB97M-V's net reactions are 28 kJ/mol (109%) too favourable for the four in which HF replaces a borate's OH, and 6 (47%) off on average for the rest.", "smiles": "OO + O[Si]([SiH3])([SiH3])P >> O + O[Si]([SiH3])(P)O[SiH3]", "free_energy_at_25_C_kJ_per_mol": {"ωB97M-V": -525.3, "PBE0-D3(BJ)": -497.8, "r²SCAN-D4": -512.7, "LC-ωPBE-D3(BJ)": -514.0, "CCSD(T)": -534.0, "ωB97M-V in C-PCM": -527.3}, "energy_without_thermal_terms_by_ωB97M-V_kJ_per_mol": -541.1}, "other_saddles_or_held_points": {"about": "These are the structures' own B3LYP-D4 energies, with no thermal terms, above the reactants' complex. None is on the paths above.", "list": [{"between": ["the reactants' complex", "the products' complex"], "is_a_saddle": true, "energy_kJ_per_mol": 94.9, "changing_bonds_ang": ["Si–Si 2.46", "Si–O 2.01", "Si–O 2.58", "O–O 1.70", "O–H 1.03", "O–H 1.54"]}]}, "starts_in_the_search": 8335, "series": ["Si(SiH₃)(OH)R–SiH₃, in which what changes is the group R on the centre", "Si(SiH₃)(PH₂)(OH)–SiH₃ with each etchant"], "structures_ang": {"the separate cluster": ["O -1.918 -0.019 -0.529", "Si -0.349 0.055 0.056", "Si 0.765 -1.997 -0.238", "Si 0.691 1.771 -1.161", "P -0.199 0.569 2.262", "H -2.526 -0.655 -0.119", "H 0.119 -3.067 0.571", "H 0.737 -2.408 -1.667", "H 2.183 -1.870 0.192", "H 0.612 1.499 -2.621", "H 0.041 3.081 -0.886", "H 2.121 1.854 -0.766", "H -1.158 1.617 2.219", "H -1.119 -0.430 2.685"], "the reactants' complex": ["O 0.581 -0.391 -0.602", "Si 1.410 0.114 0.757", "Si 1.975 2.392 0.582", "P 0.054 -0.090 2.582", "Si 3.288 -1.273 0.971", "O -0.980 1.291 -1.988", "O -1.936 2.003 -1.179", "O -2.759 0.165 0.598", "O -1.655 -1.991 -0.756", "O -2.391 -0.689 -3.079", "H 0.016 0.278 -1.078", "H 2.849 2.779 1.721", "H 0.755 3.241 0.609", "H 2.704 2.652 -0.689", "H 0.422 -1.416 2.936", "H 0.953 0.547 3.479", "H 4.029 -0.903 2.206", "H 2.854 -2.692 1.086", "H 4.207 -1.151 -0.193", "H -3.348 -0.533 -3.096", "H -2.208 1.330 -0.488", "H -1.544 0.631 -2.492", "H -2.202 0.236 1.394", "H -0.743 -1.636 -0.650", "H -1.621 -2.926 -0.507", "H -2.240 -1.286 -2.308", "H -2.472 -0.683 0.185"], "saddle 1": ["O 0.244 1.579 0.230", "Si -0.049 -0.110 0.366", "Si 1.744 -1.606 0.644", "P -0.565 0.038 2.722", "Si -2.213 -0.940 -0.117", "O 1.603 0.158 -1.936", "O 0.209 -0.132 -1.600", "O -0.503 2.234 -1.997", "O 0.343 3.294 2.300", "O -0.267 -2.562 -2.858", "H 0.259 2.155 1.041", "H 2.223 -2.315 -0.577", "H 2.914 -0.894 1.235", "H 1.343 -2.657 1.620", "H 0.747 -0.126 3.252", "H -0.911 -1.334 2.875", "H -3.216 -0.318 0.793", "H -2.688 -0.728 -1.512", "H -2.231 -2.406 0.147", "H 1.864 -0.635 -2.437", "H -0.376 1.221 -2.148", "H -0.205 2.188 -0.962", "H -1.456 2.432 -2.045", "H 1.249 3.382 2.637", "H -0.168 2.967 3.059", "H 0.245 -3.187 -2.323", "H -0.139 -1.697 -2.408"], "intermediate 1": ["O 1.181 0.583 -0.456", "Si -0.115 0.179 0.951", "Si -1.503 1.933 0.214", "P 1.555 0.703 2.427", "Si -1.661 -0.737 2.593", "O 0.366 -1.900 -0.887", "O -0.297 -1.441 0.376", "O 0.191 1.076 -2.831", "O -1.458 -1.086 -2.794", "O 3.386 -0.883 -0.559", "H 1.998 0.003 -0.521", "H -2.536 1.428 -0.735", "H -2.225 2.482 1.395", "H -0.795 3.063 -0.449", "H 1.775 2.044 2.017", "H 0.723 1.029 3.529", "H -2.063 0.312 3.582", "H -2.941 -1.263 2.027", "H -1.085 -1.851 3.408", "H 0.383 -2.859 -0.715", "H 3.915 -0.702 0.235", "H 0.838 0.971 -3.545", "H 0.844 0.750 -1.395", "H -0.455 0.333 -2.946", "H -0.883 -1.488 -2.101", "H 3.145 -1.821 -0.484", "H -2.282 -0.859 -2.337"], "saddle 2": ["O 1.206 0.670 -0.444", "Si -0.052 0.256 0.944", "Si -1.552 1.916 0.208", "P 1.556 0.885 2.443", "Si -1.564 -0.775 2.576", "O 0.515 -1.952 -0.807", "O -0.188 -1.395 0.471", "O 0.241 1.159 -2.799", "O -1.245 -1.096 -2.763", "O 3.153 -1.093 -0.666", "H 2.026 0.093 -0.519", "H -2.544 1.347 -0.748", "H -2.310 2.413 1.388", "H -0.909 3.087 -0.448", "H 1.681 2.238 2.033", "H 0.693 1.151 3.538", "H -2.030 0.269 3.542", "H -2.805 -1.376 2.003", "H -0.924 -1.836 3.410", "H 0.344 -2.898 -0.648", "H 3.630 -1.261 0.162", "H 0.906 1.102 -3.501", "H 0.869 0.856 -1.387", "H -0.347 0.368 -2.921", "H -0.674 -1.479 -2.056", "H 2.415 -1.738 -0.679", "H -2.093 -0.913 -2.331"], "the products' complex": ["O 1.318 0.952 -0.284", "Si 0.111 1.171 0.824", "Si -1.446 2.758 0.077", "P 1.186 1.657 2.750", "Si -0.842 -1.667 1.857", "O 0.516 -2.913 -1.499", "O -0.722 -0.236 1.046", "O 0.476 0.864 -2.793", "O -1.355 -1.011 -2.062", "O 2.550 -1.541 -0.269", "H 2.172 -0.632 -0.223", "H -2.153 2.283 -1.143", "H -2.455 3.003 1.142", "H -0.767 4.043 -0.237", "H 1.512 2.985 2.362", "H 0.001 2.020 3.446", "H -1.444 -1.427 3.191", "H -1.715 -2.566 1.069", "H 0.497 -2.280 2.025", "H 0.222 -3.623 -0.909", "H 2.643 -1.816 0.656", "H -0.261 0.220 -2.626", "H 1.054 0.975 -1.252", "H 0.044 1.679 -3.091", "H -0.717 -1.734 -1.827", "H 1.260 -2.467 -1.021", "H -1.688 -0.696 -1.208"], "saddle 3": ["O -0.120 -1.503 1.187", "Si -1.188 -0.559 0.231", "Si -0.913 1.769 0.020", "P -2.827 -0.429 1.980", "Si -2.626 -1.678 -1.260", "O 0.290 -0.739 -1.122", "O 0.625 -2.135 -1.344", "O 2.274 -0.354 1.916", "O 2.501 0.137 -0.648", "O 2.853 2.712 -1.157", "H -0.526 -1.930 1.956", "H -2.257 2.377 -0.174", "H -0.049 2.243 -1.098", "H -0.346 2.317 1.284", "H -2.200 0.566 2.783", "H -3.704 0.480 1.331", "H -4.003 -1.120 -1.146", "H -2.227 -1.597 -2.691", "H -2.720 -3.122 -0.900", "H 0.692 -2.463 -0.423", "H 2.561 0.014 0.351", "H 1.420 -0.827 1.758", "H 2.879 -1.025 2.268", "H 1.438 -0.224 -0.903", "H 2.614 1.114 -0.850", "H 2.038 3.105 -1.511", "H 3.524 2.872 -1.839"], "intermediate 2": ["O 0.092 -0.460 1.324", "Si -1.123 0.128 0.248", "Si -1.376 2.432 -0.218", "P -2.753 0.419 2.077", "Si -2.542 -1.446 -0.788", "O 0.113 0.097 -1.115", "O 0.555 -1.263 -1.436", "O 2.973 -2.094 -0.390", "O 2.403 1.518 -0.893", "O 2.597 -0.053 1.117", "H -0.216 -0.563 2.237", "H -1.254 3.223 1.041", "H -2.756 2.652 -0.736", "H -0.438 3.039 -1.205", "H -2.813 -0.937 2.512", "H -1.857 0.824 3.109", "H -2.364 -1.586 -2.262", "H -2.349 -2.801 -0.194", "H -3.971 -1.090 -0.558", "H 0.369 -1.314 -2.390", "H 2.628 0.686 0.406", "H 3.713 -2.007 -1.011", "H 2.165 -1.857 -0.905", "H 1.527 1.090 -1.090", "H 2.210 2.456 -0.744", "H 2.885 -0.890 0.598", "H 1.584 -0.203 1.264"], "saddle 4": ["O -0.131 -1.324 0.974", "Si 0.889 -0.854 -0.328", "Si 2.839 -1.161 1.049", "P 1.236 -2.460 -1.907", "Si 1.872 1.172 -1.337", "O -0.424 0.106 -1.089", "O -1.902 -0.550 -1.010", "O -0.555 0.863 2.623", "O -1.304 2.046 0.488", "O -3.683 1.320 -0.088", "H -1.063 -1.359 0.684", "H 4.081 -1.345 0.241", "H 2.757 -2.338 1.968", "H 3.095 0.024 1.925", "H -0.085 -2.483 -2.433", "H 1.047 -3.581 -1.055", "H 1.529 1.524 -2.743", "H 1.633 2.390 -0.510", "H 3.349 0.944 -1.316", "H -0.889 1.398 -0.171", "H -1.909 -1.021 -1.862", "H -0.375 -0.011 2.195", "H -1.247 0.697 3.282", "H -1.061 1.655 1.415", "H -2.311 1.906 0.344", "H -3.250 0.584 -0.585", "H -4.135 1.860 -0.755"]}, "run_times": ["search by a learned potential (OrbMol-v2) plus a model of solvation (27 atoms): 833 s on 32 vCPUs (AMD EPYC).", "convergence of saddles, with the descents to their ends, by B3LYP-D4 in C-PCM water, in PySCF, 5 runs (27 atoms): 490 to 1,128 s each on 8 vCPUs (AMD EPYC, Intel Xeon).", "relaxation of the lowest candidates by B3LYP-D4 in C-PCM water, in PySCF, 5 runs (27 atoms): 250 to 2,197 s each on 8 vCPUs (AMD EPYC).", "vibrations by B3LYP-D4 in C-PCM water, in PySCF, 10 runs (14 to 27 atoms): 127 to 1,248 s each on 16 vCPUs (AMD EPYC).", "def2-TZVPD single points in PySCF, in four functionals in SMD water, and in ωB97M-V also in C-PCM and a vacuum, 14 runs (3 to 27 atoms): 18 to 989 s each on 4 vCPUs (AMD EPYC, Intel Xeon).", "search by a learned potential (OrbMol-v2) plus a model of solvation, 3 runs (13 to 15 atoms): 19 to 162 s each on 16 vCPUs (AMD EPYC, Intel Xeon).", "relaxation of the lowest candidates by B3LYP-D4 in C-PCM water, in PySCF, 5 runs (3 to 15 atoms): 17 to 204 s each on 4 vCPUs (AMD EPYC).", "vibrations by B3LYP-D4 in C-PCM water, in PySCF, 3 runs (3 to 13 atoms): 7 to 184 s each on 4 vCPUs (AMD EPYC, Intel Xeon).", "search by a learned potential (OrbMol-v2) plus a model of solvation, 2 runs (3 to 4 atoms): 10 to 60 s each on 4 vCPUs (AMD EPYC)."]}